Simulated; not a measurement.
{"formula": "Sr2P2S6", "space_group": "P2_1/c", "property": "infrared spectrum", "method": {"name": "r²SCAN, from the harmonic vibrations at Γ and the Born charges", "program": "dft", "known_error": "In our tests of r²SCAN on 200 measured infrared and Raman lines of 41 crystals, half of the frequencies were within 1.6% and nine in ten within 7%, soft ones worst, but no intensity was compared with a measurement."}, "notes": ["By symmetry, the optical modes are 15Ag + 15Bg, seen in Raman spectra alone; and 14Au + 13Bu, seen in infrared spectra alone.", "The lines are at their harmonic, transverse frequencies. Stability away from Γ wasn't calculated. Intensities are areas, averaged over directions and for a mole of the formula as it's written. A relative one has the largest as 100, and is null where symmetry forbids the line. Brackets give the direction of the field that is absorbed. Only the main shares of the kinetic energy are given. A line with no motion named may still stretch bonds.", "The remaining notes are on the crystal's structure and ground state.", "The gap in r²SCAN is typically 20 to 30% too narrow, by our tests."], "values": {"infrared_active_lines": 27, "strongest_line_cm-1": 576, "its_intensity_km_per_mol": 670, "total_intensity_km_per_mol": 2666, "highest_polar_longitudinal_frequency_cm-1": 626, "lines": [{"frequency_cm-1": 70, "symmetry": "Bg", "relative_intensity": null, "raman_active": true, "kinetic_energy": "Sr 64%, S 32%"}, {"frequency_cm-1": 71, "symmetry": "Ag", "relative_intensity": null, "raman_active": true, "kinetic_energy": "Sr 70%, S 29%"}, {"frequency_cm-1": 77, "symmetry": "Au (∥ b)", "relative_intensity": 0, "raman_active": false, "kinetic_energy": "S 42%, Sr 41%, P 17%", "motion": "shifts P₂S₆ groups"}, {"frequency_cm-1": 80, "symmetry": "Bu (⊥ b)", "relative_intensity": 6, "raman_active": false, "kinetic_energy": "Sr 41%, S 41%, P 18%"}, {"frequency_cm-1": 81, "symmetry": "Ag", "relative_intensity": null, "raman_active": true, "kinetic_energy": "Sr 77%, S 20%"}, {"frequency_cm-1": 85, "symmetry": "Au (∥ b)", "relative_intensity": 0, "raman_active": false, "kinetic_energy": "Sr 85%"}, {"frequency_cm-1": 89, "symmetry": "Ag", "relative_intensity": null, "raman_active": true, "kinetic_energy": "Sr 94%"}, {"frequency_cm-1": 94, "symmetry": "Bg", "relative_intensity": null, "raman_active": true, "kinetic_energy": "Sr 64%, S 32%"}, {"frequency_cm-1": 105, "symmetry": "Ag", "relative_intensity": null, "raman_active": true, "kinetic_energy": "S 79%, Sr 17%", "motion": "turns P₂S₆ groups"}, {"frequency_cm-1": 107, "symmetry": "Bg", "relative_intensity": null, "raman_active": true, "kinetic_energy": "S 55%, Sr 42%", "motion": "turns P₂S₆ groups"}, {"frequency_cm-1": 110, "symmetry": "Bu (⊥ b)", "relative_intensity": 6, "raman_active": false, "kinetic_energy": "S 66%, Sr 18%, P 16%"}, {"frequency_cm-1": 113, "symmetry": "Au (∥ b)", "relative_intensity": 14, "raman_active": false, "kinetic_energy": "Sr 63%, S 31%"}, {"frequency_cm-1": 114, "symmetry": "Bu (⊥ b)", "relative_intensity": 9, "raman_active": false, "kinetic_energy": "Sr 68%, S 27%"}, {"frequency_cm-1": 116, "symmetry": "Au (∥ b)", "relative_intensity": 2, "raman_active": false, "kinetic_energy": "S 63%, P 21%, Sr 16%", "motion": "shifts P₂S₆ groups"}, {"frequency_cm-1": 118, "symmetry": "Bu (⊥ b)", "relative_intensity": 25, "raman_active": false, "kinetic_energy": "Sr 54%, S 31%"}, {"frequency_cm-1": 123, "symmetry": "Bg", "relative_intensity": null, "raman_active": true, "kinetic_energy": "Sr 90%"}, {"frequency_cm-1": 130, "symmetry": "Au (∥ b)", "relative_intensity": 4, "raman_active": false, "kinetic_energy": "S 51%, Sr 26%, P 23%", "motion": "shifts P₂S₆ groups"}, {"frequency_cm-1": 135, "symmetry": "Ag", "relative_intensity": null, "raman_active": true, "kinetic_energy": "S 84%", "motion": "turns P₂S₆ groups"}, {"frequency_cm-1": 135, "symmetry": "Au (∥ b)", "relative_intensity": 5, "raman_active": false, "kinetic_energy": "S 77%, Sr 15%", "motion": "bends P₂S₆ groups"}, {"frequency_cm-1": 140, "symmetry": "Bg", "relative_intensity": null, "raman_active": true, "kinetic_energy": "S 63%, Sr 30%", "motion": "turns P₂S₆ groups"}, {"frequency_cm-1": 143, "symmetry": "Bg", "relative_intensity": null, "raman_active": true, "kinetic_energy": "S 96%", "motion": "turns P₂S₆ groups"}, {"frequency_cm-1": 143, "symmetry": "Bu (⊥ b)", "relative_intensity": 18, "raman_active": false, "kinetic_energy": "S 69%, Sr 25%", "motion": "bends P₂S₆ groups"}, {"frequency_cm-1": 149, "symmetry": "Ag", "relative_intensity": null, "raman_active": true, "kinetic_energy": "S 72%, Sr 22%", "motion": "turns P₂S₆ groups"}, {"frequency_cm-1": 169, "symmetry": "Au (∥ b)", "relative_intensity": 3, "raman_active": false, "kinetic_energy": "S 89%", "motion": "bends P₂S₆ groups"}, {"frequency_cm-1": 172, "symmetry": "Bu (⊥ b)", "relative_intensity": 4, "raman_active": false, "kinetic_energy": "S 94%", "motion": "bends P₂S₆ groups"}, {"frequency_cm-1": 177, "symmetry": "Au (∥ b)", "relative_intensity": 0, "raman_active": false, "kinetic_energy": "S 97%", "motion": "bends P₂S₆ groups"}, {"frequency_cm-1": 183, "symmetry": "Bu (⊥ b)", "relative_intensity": 2, "raman_active": false, "kinetic_energy": "S 97%", "motion": "bends P₂S₆ groups"}, {"frequency_cm-1": 193, "symmetry": "Ag", "relative_intensity": null, "raman_active": true, "kinetic_energy": "S 91%", "motion": "bends P₂S₆ groups"}, {"frequency_cm-1": 196, "symmetry": "Bg", "relative_intensity": null, "raman_active": true, "kinetic_energy": "S 90%", "motion": "bends P₂S₆ groups"}, {"frequency_cm-1": 202, "symmetry": "Ag", "relative_intensity": null, "raman_active": true, "kinetic_energy": "S 92%", "motion": "bends P₂S₆ groups"}, {"frequency_cm-1": 207, "symmetry": "Bg", "relative_intensity": null, "raman_active": true, "kinetic_energy": "S 93%", "motion": "bends P₂S₆ groups"}, {"frequency_cm-1": 214, "symmetry": "Ag", "relative_intensity": null, "raman_active": true, "kinetic_energy": "S 93%", "motion": "bends P₂S₆ groups"}, {"frequency_cm-1": 216, "symmetry": "Bg", "relative_intensity": null, "raman_active": true, "kinetic_energy": "S 93%", "motion": "bends P₂S₆ groups"}, {"frequency_cm-1": 230, "symmetry": "Au (∥ b)", "relative_intensity": 0, "raman_active": false, "kinetic_energy": "S 89%", "motion": "bends P₂S₆ groups"}, {"frequency_cm-1": 236, "symmetry": "Bu (⊥ b)", "relative_intensity": 9, "raman_active": false, "kinetic_energy": "S 87%", "motion": "bends P₂S₆ groups"}, {"frequency_cm-1": 253, "symmetry": "Bu (⊥ b)", "relative_intensity": 8, "raman_active": false, "kinetic_energy": "S 88%", "motion": "bends P₂S₆ groups"}, {"frequency_cm-1": 254, "symmetry": "Au (∥ b)", "relative_intensity": 1, "raman_active": false, "kinetic_energy": "S 92%", "motion": "bends P₂S₆ groups"}, {"frequency_cm-1": 262, "symmetry": "Ag", "relative_intensity": null, "raman_active": true, "kinetic_energy": "S 80%, P 19%", "motion": "bends P₂S₆ groups"}, {"frequency_cm-1": 262, "symmetry": "Bg", "relative_intensity": null, "raman_active": true, "kinetic_energy": "S 81%, P 19%", "motion": "bends P₂S₆ groups"}, {"frequency_cm-1": 274, "symmetry": "Ag", "relative_intensity": null, "raman_active": true, "kinetic_energy": "S 83%, P 16%", "motion": "bends P₂S₆ groups"}, {"frequency_cm-1": 278, "symmetry": "Bg", "relative_intensity": null, "raman_active": true, "kinetic_energy": "S 84%", "motion": "bends P₂S₆ groups"}, {"frequency_cm-1": 288, "symmetry": "Bu (⊥ b)", "relative_intensity": 13, "raman_active": false, "kinetic_energy": "S 55%, P 45%", "motion": "bends P₂S₆ groups"}, {"frequency_cm-1": 293, "symmetry": "Au (∥ b)", "relative_intensity": 21, "raman_active": false, "kinetic_energy": "S 57%, P 42%", "motion": "bends P₂S₆ groups"}, {"frequency_cm-1": 382, "symmetry": "Bg", "relative_intensity": null, "raman_active": true, "kinetic_energy": "S 80%, P 20%", "motion": "stretches P–P"}, {"frequency_cm-1": 384, "symmetry": "Ag", "relative_intensity": null, "raman_active": true, "kinetic_energy": "S 80%, P 20%", "motion": "stretches P–P"}, {"frequency_cm-1": 444, "symmetry": "Au (∥ b)", "relative_intensity": 18, "raman_active": false, "kinetic_energy": "S 77%, P 23%", "motion": "stretches P–S symmetrically"}, {"frequency_cm-1": 446, "symmetry": "Bu (⊥ b)", "relative_intensity": 13, "raman_active": false, "kinetic_energy": "S 79%, P 21%", "motion": "stretches P–S symmetrically"}, {"frequency_cm-1": 556, "symmetry": "Bg", "relative_intensity": null, "raman_active": true, "kinetic_energy": "P 75%, S 25%", "motion": "stretches P–S"}, {"frequency_cm-1": 556, "symmetry": "Ag", "relative_intensity": null, "raman_active": true, "kinetic_energy": "P 73%, S 27%", "motion": "stretches P–S"}, {"frequency_cm-1": 573, "symmetry": "Ag", "relative_intensity": null, "raman_active": true, "kinetic_energy": "P 67%, S 33%", "motion": "stretches P–S antisymmetrically"}, {"frequency_cm-1": 576, "symmetry": "Bu (⊥ b)", "relative_intensity": 100, "raman_active": false, "kinetic_energy": "P 62%, S 38%", "motion": "stretches P–S antisymmetrically"}, {"frequency_cm-1": 581, "symmetry": "Bg", "relative_intensity": null, "raman_active": true, "kinetic_energy": "P 66%, S 34%", "motion": "stretches P–S antisymmetrically"}, {"frequency_cm-1": 583, "symmetry": "Au (∥ b)", "relative_intensity": 22, "raman_active": false, "kinetic_energy": "P 61%, S 38%", "motion": "stretches P–S antisymmetrically"}, {"frequency_cm-1": 594, "symmetry": "Ag", "relative_intensity": null, "raman_active": true, "kinetic_energy": "P 66%, S 34%", "motion": "stretches P–S antisymmetrically"}, {"frequency_cm-1": 608, "symmetry": "Bu (⊥ b)", "relative_intensity": 65, "raman_active": false, "kinetic_energy": "P 63%, S 37%", "motion": "stretches P–S antisymmetrically"}, {"frequency_cm-1": 608, "symmetry": "Au (∥ b)", "relative_intensity": 30, "raman_active": false, "kinetic_energy": "P 62%, S 38%", "motion": "stretches P–S antisymmetrically"}, {"frequency_cm-1": 612, "symmetry": "Bg", "relative_intensity": null, "raman_active": true, "kinetic_energy": "P 66%, S 34%", "motion": "stretches P–S antisymmetrically"}]}, "structure": {"cell": {"a": 6.717, "b": 7.632, "c": 11.436, "beta": 124.27}, "sites": [["Sr", "4e", 0.2092, 0.1132, 0.2493], ["P", "4e", 0.1285, 0.6071, 0.0655], ["S", "4e", 0.0894, 0.2025, 0.9415], ["S", "4e", 0.2794, 0.688, 0.9633], ["S", "4e", 0.3602, 0.5037, 0.2589]], "relaxed_in": "r²SCAN", "starting_structure": "a calculated one from the Materials Project"}, "ground_state": {"method": "r²SCAN", "program": "dft", "energy_above_hull_meV_per_atom": 0, "magnetic_order": "none"}, "notes_on_the_results": {"notes": ["The Born charges, as means over directions and each element's atoms, are 2.51 for Sr, 2.05 for P and −1.52 for S."]}, "run_times": {"this_property": ["r²SCAN DFPT Γ-point phonons, permittivity and Born charges with their ground state (20 atoms, 24 k-points, further k-points of its own for the field's response): 48 s on 16 vCPUs (AMD EPYC)."]}}